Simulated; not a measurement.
{"material": "amorphous Ge₃₁As₂₂S₂₆Se₂₁", "nominal_atomic_percent": {"As": 22.0, "Ge": 31.0, "S": 26.0, "Se": 21.0}, "how_its_cells_were_made": "A learned potential (a NEP) cooled 6 melts of about 100 atoms (starting temperature 1200 K) at 0.7 K/ps, under 0.3 GPa, and another, PET-MAD, annealed them. VASP, in r²SCAN+rVV10 without spin, then relaxed each glass's atoms and volume at 0 K. The melts were cooled under a load, which was chosen to bring six trial glasses near their measured densities. So fast a quench leaves more disorder than a real glass has, and the composition may really crystallise or unmix.", "cell": "Number 4 of 6. One cell's values scatter about the glass's.", "atoms_in_the_cell": {"As": 22, "Ge": 31, "S": 26, "Se": 21}, "structure": {"method": "A learned potential's quench, last relaxed in r²SCAN+rVV10 by our DFT code.", "cubic_cell_side_angstrom": 13.905, "positions_angstrom": {"As": [[2.85, 5.37, 6.99], [12.14, 1.87, 6.48], [11.08, 8.67, 9.33], [9.11, 10.13, 10.13], [12.75, 13.66, 7.76], [3.05, 7.49, 5.7], [4.08, 1.51, 5.19], [2.36, 11.21, 3.28], [4.46, 5.47, 8.85], [12.2, 10.46, 2.17], [1.55, 9.09, 6.84], [1.26, 6.0, 8.79], [9.46, 6.6, 5.94], [1.34, 13.46, 3.18], [3.63, 0.57, 2.94], [0.27, 3.09, 7.29], [13.7, 7.51, 7.53], [1.47, 6.29, 4.25], [11.05, 13.39, 9.49], [12.3, 11.87, 11.04], [12.73, 1.95, 10.93], [3.11, 7.35, 9.77]], "Ge": [[1.0, 6.95, 13.3], [3.19, 9.86, 12.9], [6.04, 0.1, 9.32], [13.26, 13.83, 12.29], [2.94, 2.93, 2.66], [5.47, 10.41, 4.21], [1.95, 12.48, 10.63], [10.03, 6.68, 8.34], [7.12, 0.99, 12.61], [3.11, 6.45, 12.08], [0.4, 5.36, 1.41], [10.64, 3.34, 7.76], [10.28, 5.4, 2.84], [1.63, 1.94, 5.55], [5.81, 10.16, 1.3], [11.28, 12.68, 1.39], [7.62, 3.4, 9.35], [7.82, 5.12, 12.45], [10.01, 2.04, 2.68], [9.46, 9.89, 0.34], [6.86, 11.07, 7.44], [7.43, 2.9, 1.24], [13.43, 5.64, 5.82], [10.01, 11.53, 8.34], [0.27, 1.29, 9.02], [0.14, 3.65, 12.1], [7.77, 5.87, 9.04], [0.73, 9.9, 4.61], [6.04, 12.03, 11.75], [3.91, 4.14, 12.85], [11.23, 6.48, 13.08]], "S": [[6.73, 11.58, 2.75], [2.89, 4.55, 1.09], [7.75, 12.95, 10.19], [6.13, 6.41, 7.63], [9.46, 2.18, 9.28], [10.09, 9.62, 2.44], [6.52, 9.49, 5.9], [2.17, 3.45, 11.37], [0.93, 3.0, 3.69], [0.23, 11.27, 9.85], [4.39, 8.04, 13.13], [11.57, 5.09, 8.79], [0.93, 13.71, 5.38], [5.78, 1.65, 0.49], [13.47, 3.48, 0.27], [8.56, 12.37, 6.85], [11.56, 3.49, 3.29], [10.0, 4.91, 12.03], [6.84, 3.26, 11.5], [7.25, 9.53, 9.03], [5.01, 0.3, 11.39], [3.77, 11.61, 5.0], [11.82, 6.47, 1.29], [12.61, 0.34, 0.51], [4.22, 11.42, 0.27], [1.51, 13.27, 12.66]], "Se": [[0.9, 9.42, 13.33], [7.31, 9.1, 13.69], [10.86, 8.79, 12.61], [10.52, 13.75, 3.38], [6.0, 2.15, 8.11], [11.49, 6.89, 4.64], [6.96, 6.83, 11.09], [7.84, 2.62, 3.52], [4.94, 12.48, 7.83], [2.45, 0.34, 9.15], [9.02, 4.25, 6.23], [4.62, 3.64, 4.21], [11.32, 9.86, 7.24], [13.22, 6.16, 11.63], [9.62, 12.18, 13.64], [12.55, 11.14, 4.42], [4.82, 8.62, 2.79], [7.04, 5.24, 0.74], [3.74, 10.83, 10.68], [9.54, 2.23, 0.34], [0.52, 8.12, 3.04]]}}, "density": {"method": "The volume that VASP's r²SCAN+rVV10 gave after the learned potential's quench.", "known_error": "It was about 4% under the measured density in 32 chalcogenide glasses and films.", "g_per_cm3": 3.95}, "thermal_conductivity": {"method": "Calculated by the harmonic theory of Allen and Feldman, in r²SCAN+rVV10 without spin, by our plane-wave PAW DFT code. That relaxed the cell's atoms again at its volume, to 0.003 eV/Å, and found its force constants by perturbation theory, at 300 eV and Γ. They were interpolated to 4×4×4 wavevectors, with the long-ranged forces of the Born charges. A mode's diffusivity sums its couplings to the others by the heat flux, and we gave that sum's delta function a Gaussian's standard deviation of 0.52 meV, which is four spacings of the lower half of the modes. The modes have Bose–Einstein statistics, and the structure is frozen at every temperature. Anharmonicity, the long free paths of sound waves, any electrons' heat and a film's interfaces are left out.", "known_error": "It usually reads low, and it failed its check on changes. For about 35 chalcogenide glasses and films at room temperature, it gave a median of about 0.75 of the measured value, and 0.6 to 1.15 for eight in ten. Most bulk selenides read about 0.7, as did Ge₂Sb₂Te₅, the best-measured film, while one laboratory's films and two Te-rich glasses mostly read high. It followed the changes among bulk Ge–Ga–Se glasses, but among like tellurides it did worse than assuming none. Other temperatures are unchecked, and many such glasses soften or crystallise below 600 K.", "at_300_k_w_per_m_k": 0.179, "along_x_y_and_z_at_300_k_w_per_m_k": [0.178, 0.184, 0.175], "by_temperature_w_per_m_k": {"100 K": 0.156, "150 K": 0.168, "200 K": 0.174, "250 K": 0.177, "300 K": 0.179, "400 K": 0.181, "500 K": 0.182, "600 K": 0.182}}, "dielectric_response": {"method": "Perturbation theory in r²SCAN+rVV10 by our DFT code, on one shifted k-point, with the ions' part from the harmonic modes at Γ. One soft mode can dominate that part in a cell.", "known_error": "These weren't checked against measurements, and defect levels in a quenched cell's gap can inflate them. In 99 chalcogenide cells the electronic constant was a median 6% above that of a method in VASP, and the static one 9%.", "electronic_dielectric_constant": 7.87, "static_dielectric_constant": 11.0, "mean_born_charges_e": {"As": 0.14, "Ge": 2.22, "S": -1.68, "Se": -1.34}}, "run_times": ["r²SCAN+rVV10 relaxation, perturbation theory with a field and Allen–Feldman sums in our DFT code (100 atoms): 672 s on 16 vCPUs (AMD EPYC)."]}